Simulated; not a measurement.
{"formula": "Ca2N", "space_group": "R-3m", "property": "relaxed structure and ground state", "method": {"name": "r²SCAN", "program": "dft", "in_general": "The crystal is relaxed with density functional theory in a plane-wave PAW code, using r²SCAN, a meta-GGA functional, with spin. DFT starts from a learned potential's guess (PET-MAD or PET-OMat) where that lies near the starting structure, and from the starting structure too where the guess goes far. A few collinear magnetic orders are tried wherever a moment survives, and the relaxation keeps the starting symmetry unless such an order lowers it. All this is at 0 K, for perfectly ordered crystals, without zero-point energy, spin–orbit coupling, a Hubbard U or long-range dispersion forces."}, "structure": {"cell": {"a": 3.59, "c": 19.322}, "sites": [["Ca", "6c", 0, 0, 0.2689], ["N", "3a", 0, 0, 0]], "relaxed_in": "r²SCAN", "starting_structure": "a measured one from the Crystallography Open Database", "before_relaxation": {"space_group": "R-3m", "cell": {"a": 3.627, "c": 18.972}, "sites": [["Ca", "6c", 0, 0, 0.2663], ["N", "3a", 0, 0, 0]]}}, "values": {"volume_Å3_per_atom": 23.97, "density_g_per_cm3": 2.17, "formation_energy_eV_per_atom": -0.897, "cohesive_energy_eV_per_atom": 3.88, "band_gap_eV": 0.0, "magnetic_order": "none"}, "measured": ["Measured at 298 K: a = 3.627 Å and c = 18.972 Å (Baker et al., Acta Crystallographica E, 2001; COD 2200084). The relaxed volume is 0.2% smaller. In the measured cell, the relaxed fractional coordinates put every atom within 0.05 Å of its measured place."], "notes_on_the_results": {"notes": ["Relaxed Ca₂N: space group R-3m, 3 atoms in the primitive cell, 23.97 Å³ per atom, 2.17 g/cm³", "Neighbours: Ca has 3 N at 2.42 Å [CaN₃, with angles of 96°]. N has 6 Ca at 2.42 Å [NCa₆ octahedron, angles 84 to 96°]. The shortest Ca–Ca distance is 3.24 Å.", "The strongest bonds, judged by their lengths, form layers, and the shortest contact between those is Ca–Ca at 4.46 Å.", "Formation energy: −0.897 eV per atom, from fcc Ca (space group Fm-3m) and N₂ molecules.", "Magnetism: no moments survive from a start with parallel spins. The first, coarse run had moments, which died in the relaxation.", "Band gap (r²SCAN): none, so it is a metal. The density of states at the Fermi level, averaged over about 0.1 eV, is 0.26 per eV per atom."]}, "run_times": {"this_calculation": ["r²SCAN single point, 3 runs (3 atoms): from 4 s (196 k-points, spin-polarised) to 7 s (500 k-points, spin-polarised, light settings) on 4 vCPUs, summing to 17 s.", "r²SCAN relaxation (3 atoms, 578 k-points, spin-polarised, 6 steps): 10 s on 4 vCPUs (AMD EPYC).", "r²SCAN relaxation (3 atoms, 3,200 k-points, 5 steps): 8 s on 16 vCPUs (AMD EPYC).", "r²SCAN single point with band energies (3 atoms, 722 k-points, bands at 300 k-points): 8 s on 4 vCPUs (AMD EPYC).", "Together these used 4.5 vCPU-minutes."]}}